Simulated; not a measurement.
{"formula": "SrAgSbSe3", "space_group": "P2_1/m", "property": "orbital make-up of the electronic states", "method": {"name": "r²SCAN+rVV10, with Löwdin's projections of the states", "program": "our DFT code", "known_error": "In our tests on 61 crystals, our DFT code and VASP agreed within 0.05 eV on a centre and 1 point on a share nine times in ten, but another choice of orbitals often changes a share by 10 to 60% of itself, and typically moves a centre by 0.1 eV, or by 0.3 for an early metal's d and 0.7 for a metal's p."}, "notes": ["Our DFT code projects the states on free atoms' orbitals, made orthogonal by Löwdin's method, and our own script averages over energy, so counts and shares are approximate.", "A shell's centre is the mean energy of the middle 80% of its filled states, over all its element's atoms, and its marks are the means around their 10% and 90% points. Its count includes its share of the bonds, so a formally empty shell has one too.", "Energies are from the valence-band top, and states are counted down to −12 eV, or −17 for Sb 5s, Sb 5p and Se 4p. A shell may have gaps between its marks, so its centre is a mean and needn't be a level. Weight in a distant band can pull a mark far out, and the centre too.", "The shares of the highest filled and the lowest empty state are means over any states that are degenerate with them. Those within 0.3 eV can differ, since a flatter band nearby can outweigh that state.", "The rest of the states lies in shells that aren't named, such as most elements' outer s, or in no orbital, as between the atoms. Most metals' empty p shells aren't projected on, so their neighbours' counts and shares take in part of that weight.", "The empty d shell of Sr is projected on for the shares, and not for the counts.", "The d shell of Sr is wide enough to take in part of the neighbours' states, so its weight in the filled states can be too high.", "These states are calculated without spin–orbit coupling, which would split Sb 5p and Se 4p.", "The remaining notes are on the crystal's structure and ground state.", "r²SCAN+rVV10 puts Cu's and Ag's filled d levels too high, so such a compound's gap is typically 0.6 to 1.1 eV too narrow, and can close."], "values": {"filled_shells": {"Ag 4d": {"electrons_per_atom": 9.8, "centre_eV": -3.82, "lower_mark_eV": -4.8, "upper_mark_eV": -1.9}, "Sb 5s": {"electrons_per_atom": 2.0, "centre_eV": -8.29, "lower_mark_eV": -12.4, "upper_mark_eV": -0.9}, "Sb 5p": {"electrons_per_atom": 2.4, "centre_eV": null, "lower_mark_eV": null, "upper_mark_eV": -2.4}, "Se 4p": {"electrons_per_atom": 4.9, "centre_eV": -2.5, "lower_mark_eV": -4.9, "upper_mark_eV": -0.7}}, "shares_within_0.3_eV_of_the_valence_band_top_percent": {"Se 4p": 74, "Ag 4d": 15, "Sr 4d": 5, "Sb 5s": 3, "Sb 5p": 1, "the rest": 2}, "shares_within_0.3_eV_of_the_conduction_band_bottom_percent": {"Sb 5p": 58, "Se 4p": 20, "Sr 4d": 3, "the rest": 19}, "shares_of_the_highest_filled_state_percent": {"Se 4p": 75, "Ag 4d": 18, "Sr 4d": 6, "the rest": 1}, "shares_of_the_lowest_empty_state_percent": {"Sb 5p": 60, "Se 4p": 15, "Sr 4d": 2, "Ag 4d": 1, "the rest": 23}}, "structure": {"cell": {"a": 8.382, "b": 4.177, "c": 9.255, "beta": 104.38}, "sites": [["Ag", "2e", 0.0869, 0.25, 0.0869], ["Sr", "2e", 0.1999, 0.25, 0.7532], ["Sb", "2e", 0.6779, 0.25, 0.6513], ["Se", "2e", 0.0975, 0.25, 0.3834], ["Se", "2e", 0.5631, 0.25, 0.3448], ["Se", "2e", 0.7409, 0.25, 0.9867]], "relaxed_in": "r²SCAN+rVV10", "starting_structure": "a calculated one from the Alexandria database"}, "ground_state": {"method": "r²SCAN+rVV10", "program": "our DFT code", "energy_above_hull_meV_per_atom": 56, "magnetic_order": "none"}, "notes_on_the_results": {"notes": ["Part of Sb 5p lies far down, among the s bands, which pull its lower mark down to −11.0 eV, and can pull its centre too, which comes out at −4.52 eV, so neither is given as a value."]}, "run_times": {"this_property": ["Our DFT code, r²SCAN+rVV10 single point with density of states, 2 runs (12 atoms, 112 k-points, 637-point k-mesh for the density of states): 41 to 43 s each on 16 vCPUs (AMD EPYC).", "Of these, the runs added for the analysis of the shells (methods run: r²SCAN+rVV10) used 11 vCPU-minutes.", "Of these, the runs added for the analysis of the band edges (methods run: r²SCAN+rVV10) used 11 vCPU-minutes.", "A calculation may also rest on runs that weren't added for it."]}}